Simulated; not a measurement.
{"formula": "Li2PbNpO6", "space_group": "R3", "property": "relaxed structure and formation energy", "method": {"name": "r²SCAN", "program": "dft", "known_error": "On compounds of Pa to Cm in our tests, with or without rVV10, it missed over 50 measured formation enthalpies by 0.07 to 0.08 eV per atom and 147 volumes by 2.2% on average."}, "notes": ["A learned potential took the relaxation's first steps, and DFT finished it. No distortion of lower symmetry was looked for, except any that an order of spins or orbitals brings, so the crystal may be unstable against one.", "The values with spin–orbit coupling rest on a further run, with no atom moved and the spins started along c. All the others leave it out. With Pa to Cm we haven't tested the coupling's effect on the formation energy against measurement, and it can differ much between functionals and between programs.", "The hull is built from a list of measured and predicted phases of these elements, in the same method. Most of those were relaxed by a learned potential and then loosely by DFT, which in a few left the potential's cell as it was.", "In our tests the cohesive energies of Th to Cm missed by up to 1 eV per atom.", "Without spin–orbit coupling, which lowers free atoms of Tl, Pb, Bi and Po, the cohesive energy is too high.", "A label such as Li1 counts that element's sites, in the structure's order.", "The formation energy is relative to bcc Li, fcc Pb, α-Np and O₂ molecules.", "Our list of phases has no other structure of this formula, so none was compared.", "A partly filled 5f shell has several states in r²SCAN, and a calculation can end in one that is up to 0.1 eV per atom above the lowest, with another gap and another ranking of the magnetic orders.", "The moments on neptunium are the spins alone, without the orbital moment, which opposes the spin and is usually as large or larger. The real moments on neptunium, and their order, may be quite different, or they may vanish.", "Neptunium has no stable isotope, so this crystal is radioactive.", "Its gap is called direct or indirect in the zone of the magnetic cell, which is twice as large as the crystal's primitive cell and folds its bands. r²SCAN puts the filled 5f levels of neptunium too high and the empty ones too low, so the real gap may be much wider than r²SCAN's, as it was by 1.5 to 2 eV in our tests of three dioxides.", "r²SCAN can choose the wrong magnetic order, or give one to a crystal that really has none."], "caution": "Some of these results are doubtful; see the notes after them.", "values": {"formation_energy_eV_per_atom": -2.189, "energy_above_hull_meV_per_atom": 45, "cohesive_energy_eV_per_atom": 4.93, "band_gap_eV": 1.18, "gap_is_direct": true, "least_direct_gap_eV": 1.18, "density_g_per_cm3": 7.66, "volume_Å3_per_atom": 12.01, "magnetic_order": "antiferromagnetic", "kind_of_order_is_decided_in_this_method": false, "net_moment_μB_per_formula_unit": 0.0, "formation_energy_with_spin_orbit_eV_per_atom": -2.194, "band_gap_with_spin_orbit_eV": 1.1, "dimensions_of_bonding": 3, "is_polar": true, "nearest_neighbours_Å": {"Li–O": 1.97, "Np–O": 2.06, "Pb–O": 2.15}, "neighbours": {"Li1": "6 O (3 at 1.98 and 3 at 2.43 Å) [LiO₆ octahedron, uneven bonds, angles 75 to 111°]", "Li2": "6 O (3 at 1.97 and 3 at 2.56 Å) [LiO₆ octahedron, uneven bonds, angles 67 to 113°]", "Pb": "6 O (3 at 2.15 and 3 at 2.19 Å) [PbO₆ octahedron, angles 84 to 95°]", "Np": "6 O (3 at 2.06 and 3 at 2.07 Å) [NpO₆ octahedron, angles 86 to 95°]", "O1": "2 Li at 1.97 and 2.43 Å, 1 Np at 2.06 Å and 1 Pb at 2.19 Å", "O2": "2 Li at 1.98 and 2.56 Å, 1 Np at 2.07 Å and 1 Pb at 2.15 Å"}, "shortest_distances_of_other_pairs_Å": {"Li–Pb": 3.12, "Li–Np": 3.15, "Li–Li": 3.84, "Pb–Np": 3.9}, "lowest_mixture_of_other_formulas": [{"formula": "Li2NpO4", "space_group": "Pnma", "share_of_atoms": 0.7, "formation_energy_eV_per_atom": -2.779, "structure_is_by_analogy": true}, {"formula": "PbO2", "space_group": "P4_2/mnm", "share_of_atoms": 0.3, "formation_energy_eV_per_atom": -0.964, "structure_is_from": "the Materials Project"}], "energy_above_that_mixture_meV_per_atom": 45}, "structure": {"cell": {"a": 5.342, "c": 14.583}, "sites": [["Li", "3a", 0, 0, 0], ["Li", "3a", 0, 0, 0.4897], ["Pb", "3a", 0, 0, 0.2141], ["Np", "3a", 0, 0, 0.7111], ["O", "9b", 0.0249, 0.6859, 0.7858], ["O", "9b", 0.0303, 0.3578, 0.2911]], "relaxed_in": "r²SCAN", "before_relaxation": {"source": "a calculated one from the Alexandria database", "space_group": "R3", "cell": {"a": 5.421, "c": 14.778}, "sites": [["Li", "3a", 0, 0, 0], ["Li", "3a", 0, 0, 0.4865], ["Pb", "3a", 0, 0, 0.2124], ["Np", "3a", 0, 0, 0.709], ["O", "9b", 0.026, 0.6899, 0.7833], ["O", "9b", 0.0332, 0.3593, 0.2905]]}}, "notes_on_the_results": {"notes": ["The lowest orders that were compared lie within 1 meV per magnetic atom of each other, so in this method the crystal would order only below about 10 K, if at all, unless other pairs of spins couple more strongly.", "Through its 6 O, Li1 shares a face with 1 Pb, edges with 3 Np, and corners with 6 Li (Li–O–Li 121 to 124°) and 3 Pb. Through its 6 O, Li2 shares a face with 1 Np, edges with 3 Pb, and corners with 6 Li (Li–O–Li 121 to 124°) and 3 Np. Through its 6 O, Pb shares a face with 1 Li, edges with 3 Li, and corners with 3 Li and 6 Np. Through its 6 O, Np shares a face with 1 Li, edges with 3 Li, and corners with 3 Li and 6 Pb.", "The magnetic order is undecided, since the lowest states are too close to rank with confidence.", "The gap depends on the order: in r²SCAN and on the same k-points, another state, with a net moment of 1.0 μB per formula unit, has a gap that is 0.18 eV narrower.", "Spin–orbit coupling changes the gap by at most a third, and on average narrows the direct gaps by under a third of the least one, so the bands are taken not to be inverted by it."]}, "run_times": {"relaxation_and_ground_state": ["The learned potential PET-OMat, first guess at the structure, which DFT may not use (10 atoms): 8 s on 4 vCPUs (AMD EPYC).", "r²SCAN single point, 7 runs: from 10 s (10 atoms, 98 k-points, light settings) to 70 s (10 atoms, 7×7×7 k-mesh, spin-polarised) on 4 vCPUs (Intel Xeon), summing to 3.8 min.", "r²SCAN single point, 8 runs (spin-polarised): from 17 s to 46 s (both of those: 20 atoms, 54 k-points, light settings) on 16 vCPUs, summing to 3.6 min.", "r²SCAN relaxation (10 atoms, 196 k-points, spin-polarised, 9 steps): 69 s on 16 vCPUs (Intel Xeon).", "r²SCAN single point with band energies, 2 runs (20 atoms, 196 k-points, spin-polarised): 30 s (bands at 46 k-points) and 50 s (bands at 6 k-points) on 16 vCPUs.", "r²SCAN single point with band energies (20 atoms, 32 k-points, bands at 7 k-points, spin-polarised): 60 s on 4 vCPUs (Intel Xeon).", "r²SCAN+SOC single point with band energies, 2 runs (20 atoms, 32 k-points): 65 s (bands at 7 k-points) and 5.6 min (with a search for the band edges over many further k-points) on 16 vCPUs (Intel Xeon).", "Together these used 3.7 vCPU-hours."]}}